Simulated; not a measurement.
{"material": "amorphous Ge₇₅Nb₁₈Bi₇ oxide", "nominal_atomic_percent": {"Bi": 2.29, "Ge": 24.55, "Nb": 5.89, "O": 67.27}, "how_its_cells_were_made": "The learned potential PET-MAD-S 1.6 cooled 6 melts of about 99 atoms (starting temperature 3300 to 3600 K) at 72 to 79 K/ps, with its pressure corrected to DFT's, to 45% of their starting temperature, and then to 300 K in a few ps. VASP, in r²SCAN+rVV10 without spin, then relaxed each glass's atoms and volume at 0 K. Springs kept the hot anions from pairing. So fast a quench leaves more disorder than a real glass has, and the composition may really crystallise or unmix.", "cell": "Number 1 of 6. One cell's values scatter about the glass's.", "atoms_in_the_cell": {"Bi": 2, "Ge": 25, "Nb": 6, "O": 68}, "structure": {"method": "A learned potential's quench, last relaxed in r²SCAN+rVV10 by our DFT code.", "cubic_cell_side_angstrom": 11.556, "positions_angstrom": {"Bi": [[5.25, 0.15, 6.57], [2.73, 8.75, 8.93]], "Ge": [[5.45, 3.84, 8.48], [9.19, 10.97, 7.03], [8.18, 2.39, 7.87], [8.6, 8.03, 10.16], [4.77, 9.3, 2.94], [7.82, 4.24, 10.42], [7.5, 1.79, 0.83], [7.97, 10.72, 11.11], [10.95, 10.34, 4.49], [7.17, 6.58, 0.78], [1.85, 8.63, 2.93], [0.42, 1.92, 2.54], [5.19, 9.72, 10.27], [1.55, 1.06, 5.08], [6.1, 0.65, 3.41], [11.31, 7.31, 4.68], [9.22, 0.96, 3.4], [6.96, 8.73, 7.79], [1.09, 3.52, 6.85], [3.42, 5.54, 6.97], [4.69, 8.25, 5.78], [2.57, 1.06, 8.03], [9.0, 5.89, 3.23], [10.84, 4.48, 1.16], [0.05, 10.62, 9.24]], "Nb": [[11.22, 3.27, 9.64], [0.32, 7.2, 10.9], [10.93, 10.45, 1.11], [3.91, 7.22, 0.41], [9.62, 4.92, 6.4], [2.57, 4.53, 10.13]], "O": [[1.89, 1.69, 3.5], [6.53, 4.84, 9.4], [0.02, 8.78, 0.5], [10.68, 8.82, 5.31], [6.42, 2.49, 7.89], [1.3, 3.18, 10.64], [8.97, 3.07, 6.5], [11.45, 6.09, 0.83], [7.12, 3.35, 0.19], [4.12, 3.52, 9.57], [8.29, 5.71, 11.24], [4.23, 0.85, 8.37], [7.59, 6.55, 2.46], [1.9, 2.72, 8.22], [5.0, 7.99, 4.08], [0.37, 9.61, 2.83], [2.93, 5.76, 8.63], [6.1, 1.37, 1.81], [5.88, 9.87, 8.62], [4.9, 4.61, 7.0], [7.91, 0.9, 10.92], [6.04, 10.45, 3.17], [0.91, 11.01, 5.07], [10.22, 3.74, 11.25], [8.88, 5.72, 7.69], [11.25, 4.12, 7.74], [4.94, 1.08, 4.59], [9.98, 10.91, 3.07], [11.17, 5.97, 5.76], [3.16, 5.34, 0.07], [3.11, 9.83, 3.19], [0.3, 0.56, 1.47], [8.63, 9.79, 9.79], [4.18, 9.86, 6.21], [9.05, 10.35, 0.89], [2.85, 0.95, 6.25], [8.94, 1.63, 1.79], [4.81, 7.97, 10.37], [10.32, 7.03, 3.25], [0.77, 5.57, 9.94], [7.71, 8.12, 0.12], [9.8, 11.42, 5.46], [8.84, 3.29, 9.28], [2.2, 4.62, 6.09], [10.18, 7.35, 10.07], [10.66, 1.91, 3.74], [3.54, 10.26, 10.2], [1.44, 7.55, 4.25], [4.87, 8.63, 1.34], [5.5, 6.12, 0.69], [3.43, 7.13, 6.29], [2.52, 7.52, 1.74], [9.51, 4.5, 2.29], [6.25, 10.46, 11.4], [7.68, 0.96, 4.19], [7.98, 9.73, 6.78], [8.59, 5.41, 4.84], [11.09, 11.06, 10.83], [8.32, 0.66, 7.89], [2.31, 7.64, 10.74], [0.49, 2.25, 5.86], [7.56, 7.53, 8.88], [10.58, 10.4, 7.88], [1.55, 11.31, 8.58], [6.09, 7.73, 6.67], [0.57, 3.5, 1.83], [0.67, 8.95, 9.4], [10.98, 1.62, 9.21]]}}, "density": {"method": "The volume that VASP's r²SCAN+rVV10 gave after the learned potential's quench.", "known_error": "It was 4% from the measured density (root mean square) in 45 oxide glasses and dense films.", "g_per_cm3": 4.17}, "thermal_conductivity": {"method": "Calculated by the harmonic theory of Allen and Feldman, in r²SCAN+rVV10 without spin, by our plane-wave PAW DFT code. That relaxed the cell's atoms again at its volume, to 0.003 eV/Å, and found its force constants by perturbation theory, at 500 eV and Γ. They were interpolated to 4×4×4 wavevectors, with the long-ranged forces of the Born charges. A mode's diffusivity sums its couplings to the others by the heat flux, and we gave that sum's delta function a Gaussian's standard deviation of 1.1 meV, which is four spacings of the lower half of the modes. The modes have Bose–Einstein statistics, and the structure is frozen at every temperature. Anharmonicity, the long free paths of sound waves, any electrons' heat and a film's interfaces are left out.", "known_error": "It usually reads low, and it failed its check on films. For about 55 bulk oxide glasses at room temperature, it gave a median 0.8 of the measured value, and 0.65 to 1.1 for eight in ten. About a quarter of those were measured as diffusivities, which we multiplied by our own heat capacities. For 19 oxide and nitride films the median was 0.8 too, but that range was 0.5 to 1.6, and it predicted the changes between one laboratory's films no better than assuming none. In–Zn and In–Ga–Zn oxides read 0.45 to 0.75, and no oxide of Hf or Zr could be checked. Other temperatures are nearly unchecked, and the cold values can be much lower still, as Si₃N₄'s was at 100 K.", "at_300_k_w_per_m_k": 0.568, "along_x_y_and_z_at_300_k_w_per_m_k": [0.568, 0.534, 0.602], "by_temperature_w_per_m_k": {"100 K": 0.337, "150 K": 0.433, "200 K": 0.494, "250 K": 0.536, "300 K": 0.568, "400 K": 0.61, "500 K": 0.635, "600 K": 0.651}}, "dielectric_response": {"method": "Perturbation theory in r²SCAN+rVV10 by our DFT code, on a shifted 2×2×2 mesh, with the ions' part from the harmonic modes at Γ. One soft mode can dominate that part in a cell.", "known_error": "These weren't themselves checked against measurements. In 356 oxide cells both constants were a median 2% above those of a method in VASP, whose static constant erred by about 25% against measured oxides. That one was 1.6 to 1.8 times too high for five of nine films with much La or Zr, and only 0.4 to 0.6 of the four highest measured constants, those of Nb₂O₅, SrTa₂O₆, LaLuO₃ and a bismuth borate.", "electronic_dielectric_constant": 3.14, "static_dielectric_constant": 9.42, "mean_born_charges_e": {"Bi": 3.42, "Ge": 3.48, "Nb": 5.39, "O": -1.85}}, "run_times": ["r²SCAN+rVV10 relaxation, perturbation theory with a field and Allen–Feldman sums in our DFT code (101 atoms): 743 s on 16 vCPUs (AMD EPYC)."]}